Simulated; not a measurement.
{"material": "ZnO, as a (0001) film at 0% biaxial strain", "series": ["Wurtzites, in a cell of 48 formula units, as a film at 0% strain: the host changes", "ZnO, in a cell of 48 formula units, as a film: the strain changes"], "method": "Plane-wave PAW DFT in our DFT code, with static nuclei, in a neutral periodic cell of 48 formula units, Zn48O48. Structures were searched with the learned potential PET-MAD, which also proposed the steps, and relaxed on r²SCAN+rVV10's forces at the k-point (¼, ¼, ¼). Values in r²SCAN, PBEsol and LDA are each relaxed again in that functional, on its own lattice, and HSE06's are single points on the r²SCAN+rVV10 structures. Energies, gaps and charges are taken on four k-points that include Γ, after a search for lower electronic states, which also tries spin in the main method, and in the others if the gap is narrow. A gap is between the last filled and the first empty level there, a defect's included. The smooth cutoff is centred at 570 eV, or 510 eV in HSE06. The film is a bulk cell with no surfaces, whose plane is held at this strain from the same composition's stress-free wurtzite phase (positive is tensile). Its height is free. The RPA (with screening to 400 eV) and G₀W₀ are single points on r²SCAN's orbitals, with the r²SCAN+rVV10 structures folded back to their small cells (8×8×5 k-points for 4 atoms). Coordinations are Hoppe's effective ones, with their weighted bond lengths. The layered structure is the wurtzite's own cell, relaxed with each column's mean buckling held at zero, so it needn't be a minimum. Two cells' levels are lined up by the mean electrostatic potential at their O atoms. There is no vibrational, surface or interface energy.", "known_errors": ["The checks against measurements give mean differences, for r²SCAN+rVV10 unless another method is named. Our marks were set beforehand. A value's is in brackets, and changes between compositions or stresses have to be within 50% of their size, with 80% going the right way.", "The lattice constant a, against AlScN and GaScN films: 0.8% off on 13 values (mark 1%); the changes are 31% off; 9 of 9 go the right way. This met our marks.", "The ratio c/a, against AlScN, AlBN, GaScN and ZnMgO films: 0.9% off on 20 values (mark 1.5%); the changes are 33% off; 12 of 12 go the right way. This met our marks.", "The HSE06 gap, against AlScN, AlBN, AlYN and ZnMgO films: 12% off on 13 values (mark 10%); the changes are 39% off; 7 of 8 go the right way. This missed our marks.", "The dopant's share past which rock salt is lower than wurtzite, against where it first appears in films: 33% off on 4 values (mark 25%). This missed our marks. It's 49% against 35 to 40% in AlScN, 37% against 58% in ZnMgO, and 19% against 30% in AlCrN.", "Other dopants weren't checked, nor the effects of vacancies or strain.", "VASP's r²SCAN+rVV10 differs by 1% on 7 energies (of 339 meV per formula unit on average).", "In undoped crystals, on 33 energies (of 350 meV per formula unit on average), the differences from the RPA are 3% for r²SCAN+rVV10, 5% for r²SCAN, 9% for PBEsol, 6% for LDA and 4% for HSE06.", "A doped cell's stress-free phases are searched twice, the second time harder. So a lower form may remain.", "Another quasi-random arrangement of the dopants changed 36 energies between phases by 5% on average, and 27 meV per formula unit at most."], "doubts": ["Some of these results are doubtful; see the notes after them."], "energy_over_the_wurtzite_phase_meV_per_formula_unit": {"layered hexagonal (held flat)": {"r²SCAN+rVV10": 251.5, "r²SCAN": 249.1, "PBEsol": 247.0, "LDA": 268.8, "HSE06": 286.3, "RPA@r²SCAN": 278.1, "methods_agree_on_the_sign": "yes"}}, "lowest_of_these": {"r²SCAN+rVV10": "wurtzite", "r²SCAN": "wurtzite", "PBEsol": "wurtzite", "LDA": "wurtzite", "HSE06": "wurtzite", "RPA@r²SCAN": "wurtzite"}, "changes": {"from": "ZnO, stress-free", "the layered hexagonal (held flat) phase's energy over the wurtzite phase's, in meV per formula unit": {"r²SCAN+rVV10": 143.9, "r²SCAN": 130.3, "PBEsol": 125.3, "LDA": 144.4, "HSE06": 155.1, "RPA@r²SCAN": 171.4, "methods_agree_on_the_sign": "yes"}, "the wurtzite phase's gap, in eV": {"r²SCAN+rVV10": 0.0, "r²SCAN": 0.0, "PBEsol": 0.0, "LDA": 0.0, "HSE06": 0.0, "G₀W₀@r²SCAN": 0.0, "methods_agree_on_the_sign": "too close to tell"}, "the wurtzite phase's last filled and first empty levels, in eV": {"HSE06": [0.0, 0.0]}}, "phases": {"wurtzite": {"search": "PET-MAD relaxed 1 start, of which 1 kept this phase, and r²SCAN+rVV10 refined 1.", "r²SCAN+rVV10": {"a_A": 3.225, "c_A": 5.197, "c_over_a": 1.611, "mean_u": 0.3795, "least_and_most_buckling_of_a_column_A": [0.63, 0.63], "volume_per_cation_site_A3": 23.41, "by_element": {"Zn": {"coordination": 4.0, "bond_A": 1.967, "bader_charge_e": 1.29}, "O": {"coordination": 4.0, "bond_A": 1.967, "bader_charge_e": -1.29}}, "mean_stress_in_the_plane_GPa": 0.0}, "r²SCAN": {"a_A": 3.236, "c_A": 5.213}, "PBEsol": {"a_A": 3.229, "c_A": 5.214}, "LDA": {"a_A": 3.188, "c_A": 5.153}, "gap_eV": {"r²SCAN+rVV10": 1.21, "r²SCAN": 1.26, "PBEsol": 0.72, "LDA": 0.81, "HSE06": 2.57, "G₀W₀@r²SCAN": 3.09}}, "layered hexagonal (held flat)": {"r²SCAN+rVV10": {"a_A": 3.225, "c_A": 4.827, "c_over_a": 1.496, "mean_u": 0.5, "least_and_most_buckling_of_a_column_A": [0.0, 0.0], "volume_per_cation_site_A3": 21.74, "by_element": {"Zn": {"coordination": 3.1, "bond_A": 1.872, "bader_charge_e": 1.31}, "O": {"coordination": 3.1, "bond_A": 1.872, "bader_charge_e": -1.31}}, "mean_stress_in_the_plane_GPa": -21.2}, "r²SCAN": {"a_A": 3.236, "c_A": 4.878}, "PBEsol": {"a_A": 3.229, "c_A": 4.892}, "LDA": {"a_A": 3.188, "c_A": 4.806}, "gap_eV": {"r²SCAN+rVV10": 1.43, "r²SCAN": 1.46, "PBEsol": 0.95, "LDA": 1.07, "HSE06": 2.86}, "last_filled_and_first_empty_levels'_shifts_from_the_wurtzite_phase_eV": {"HSE06": [0.2, 0.5]}}}, "r²SCAN+rVV10_structure_of_the_wurtzite_phase": {"cell_A": [[9.676, 0.0, 0.0], [0.0, 11.173, 0.0], [0.0, 0.0, 10.394]], "fractional_positions": {"Zn": "0.9999 0.0000 0.0000; 0.1666 0.2500 0.0000; 0.0001 0.1667 0.2500; 0.1667 0.4167 0.2500; 0.9999 0.0000 0.5000; 0.1666 0.2500 0.5000; 0.0001 0.1667 0.7500; 0.1667 0.4167 0.7500; 0.9999 0.5000 0.0000; 0.1666 0.7500 0.0000; 0.0001 0.6667 0.2500; 0.1667 0.9167 0.2500; 0.9999 0.5000 0.5000; 0.1666 0.7500 0.5000; 0.0001 0.6667 0.7500; 0.1667 0.9167 0.7500; 0.3333 0.0000 0.0000; 0.4999 0.2500 0.0000; 0.3334 0.1667 0.2500; 0.5001 0.4167 0.2500; 0.3333 0.0000 0.5000; 0.4999 0.2500 0.5000; 0.3334 0.1667 0.7500; 0.5001 0.4167 0.7500; 0.3333 0.5000 0.0000; 0.4999 0.7500 0.0000; 0.3334 0.6667 0.2500; 0.5001 0.9167 0.2500; 0.3333 0.5000 0.5000; 0.4999 0.7500 0.5000; 0.3334 0.6667 0.7500; 0.5001 0.9167 0.7500; 0.6666 0.0000 0.0000; 0.8333 0.2500 0.0000; 0.6667 0.1667 0.2500; 0.8334 0.4167 0.2500; 0.6666 0.0000 0.5000; 0.8333 0.2500 0.5000; 0.6667 0.1667 0.7500; 0.8334 0.4167 0.7500; 0.6666 0.5000 0.0000; 0.8333 0.7500 0.0000; 0.6667 0.6667 0.2500; 0.8334 0.9167 0.2500; 0.6666 0.5000 0.5000; 0.8333 0.7500 0.5000; 0.6667 0.6667 0.7500; 0.8334 0.9167 0.7500", "O": "0.0001 0.0000 0.1898; 0.1668 0.2500 0.1898; 0.9999 0.1667 0.4398; 0.1666 0.4167 0.4398; 0.0001 0.0000 0.6898; 0.1668 0.2500 0.6898; 0.9999 0.1667 0.9398; 0.1666 0.4167 0.9398; 0.0001 0.5000 0.1898; 0.1668 0.7500 0.1898; 0.9999 0.6667 0.4398; 0.1666 0.9167 0.4398; 0.0001 0.5000 0.6898; 0.1668 0.7500 0.6898; 0.9999 0.6667 0.9398; 0.1666 0.9167 0.9398; 0.3334 0.0000 0.1898; 0.5001 0.2500 0.1898; 0.3333 0.1667 0.4398; 0.4999 0.4167 0.4398; 0.3334 0.0000 0.6898; 0.5001 0.2500 0.6898; 0.3333 0.1667 0.9398; 0.4999 0.4167 0.9398; 0.3334 0.5000 0.1898; 0.5001 0.7500 0.1898; 0.3333 0.6667 0.4398; 0.4999 0.9167 0.4398; 0.3334 0.5000 0.6898; 0.5001 0.7500 0.6898; 0.3333 0.6667 0.9398; 0.4999 0.9167 0.9398; 0.6667 0.0000 0.1898; 0.8334 0.2500 0.1898; 0.6666 0.1667 0.4398; 0.8333 0.4167 0.4398; 0.6667 0.0000 0.6898; 0.8334 0.2500 0.6898; 0.6666 0.1667 0.9398; 0.8333 0.4167 0.9398; 0.6667 0.5000 0.1898; 0.8334 0.7500 0.1898; 0.6666 0.6667 0.4398; 0.8333 0.9167 0.4398; 0.6667 0.5000 0.6898; 0.8334 0.7500 0.6898; 0.6666 0.6667 0.9398; 0.8333 0.9167 0.9398"}}, "notes_on_the_results": {"doubts": ["In G₀W₀ our DFT code warned of ill_defined."]}, "run_times": ["one phase's search with PET-MAD, and its r²SCAN+rVV10 relaxations in our DFT code (96 atoms): 60 s on 4 vCPUs (AMD EPYC).", "one phase's r²SCAN+rVV10 relaxations in our DFT code as a clamped film, with starts and steps from PET-MAD (96 atoms): 63 s on 4 vCPUs (AMD EPYC).", "one route's r²SCAN+rVV10 relaxations and elastic bands in our DFT code, with starts and steps from PET-MAD (96 atoms): 628 s on 4 vCPUs (AMD EPYC).", "r²SCAN+rVV10 single points in our DFT code, with a search for lower electronic states and Bader charges (96 atoms): 247 s on 8 vCPUs (AMD EPYC).", "the phases, bands and saddle relaxed again in r²SCAN, in our DFT code, with steps from PET-MAD (96 atoms): 575 s on 4 vCPUs (AMD EPYC).", "r²SCAN single points in our DFT code, with a search for lower electronic states (96 atoms): 58 s on 8 vCPUs (AMD EPYC).", "the phases, bands and saddle relaxed again in PBEsol, in our DFT code, with steps from PET-MAD (96 atoms): 548 s on 4 vCPUs (AMD EPYC).", "PBEsol single points in our DFT code, with a search for lower electronic states (96 atoms): 41 s on 8 vCPUs (AMD EPYC).", "the phases, bands and saddle relaxed again in LDA, in our DFT code, with steps from PET-MAD (96 atoms): 488 s on 4 vCPUs (AMD EPYC).", "LDA single points in our DFT code, with a search for lower electronic states (96 atoms): 47 s on 8 vCPUs (AMD EPYC).", "HSE06 single points in our DFT code, with a search for lower electronic states (96 atoms): 27 s on one H100.", "single point with r²SCAN, then the RPA, in our DFT code, 3 runs (4 atoms): 15 to 17 s each on one H200.", "single point with r²SCAN, then GW, in our DFT code (4 atoms): 17 s on one H200."]}